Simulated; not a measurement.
{"formula": "C6H6N4O3Pb", "space_group": "P-1", "property": "effective masses", "method": {"name": "r²SCAN+rVV10 without spin–orbit coupling or phonons, as the bare bands' conductivity masses, averaged over each edge's carriers at 300 K", "program": "The DFT code and BoltzTraP2 26.3.1"}, "notes": ["A carrier's mass is the harmonic mean over directions.", "The distance to the next band is the least at one k-point, among the states within 0.1 eV of the edge.", "Spin–orbit coupling on its heavy atoms can change the masses markedly.", "Coordinates of k are in the reciprocal axes of the conventional cell.", "The remaining notes are on the crystal's structure and ground state.", "r²SCAN makes azides too stable beside N₂. So an azide can seem stable though the real one would release energy by giving off N₂.", "The gap in r²SCAN+rVV10 is typically 20 to 30% too narrow, by our tests."], "caution": "Some of these results are doubtful; see the notes after them.", "structure": {"cell": {"a": 6.864, "b": 7.92, "c": 8.559, "alpha": 87.19, "beta": 70.17, "gamma": 69.75}, "sites": [["Pb", "2i", 0.0627, 0.4114, 0.2236], ["C", "2i", 0.1636, 0.9075, 0.6363], ["C", "2i", 0.1626, 0.2216, 0.6051], ["C", "2i", 0.2291, 0.0339, 0.5339], ["C", "2i", 0.3257, 0.6893, 0.4183], ["C", "2i", 0.3478, 0.9822, 0.3655], ["C", "2i", 0.3972, 0.807, 0.3069], ["O", "2i", 0.0701, 0.2532, 0.7622], ["O", "2i", 0.1926, 0.343, 0.51], ["O", "2i", 0.2069, 0.1053, 0.017], ["N", "2i", 0.2088, 0.7389, 0.58], ["N", "2i", 0.21, 0.5351, 0.9174], ["N", "2i", 0.3157, 0.6284, 0.9093], ["N", "2i", 0.4226, 0.7165, 0.9025], ["H", "2i", 0.0662, 0.9442, 0.7672], ["H", "2i", 0.1612, 0.1453, 0.9207], ["H", "2i", 0.2842, 0.9754, -0.0049], ["H", "2i", 0.3615, 0.5504, 0.379], ["H", "2i", 0.4036, 0.0774, 0.283], ["H", "2i", 0.4917, 0.7609, 0.1775]], "relaxed_in": "r²SCAN+rVV10", "starting_structure": "a measured one from the Crystallography Open Database"}, "values": {"electron_mass_mₑ": 8.9, "electron_masses_by_direction_mₑ": {"at 11° from a": 4.6, "at 21° from the normal to the ac plane": 12, "at 14° from the normal to the ab plane": 31}, "electron_density_of_states_mass_mₑ": 8.5, "effective_density_of_conduction_states_at_300_K_per_cm3": 6.2e+20, "conduction_bottom_at": "zone-boundary point k = (0.5, 0.5, 0.5)", "distance_to_the_next_conduction_band_eV": 0.35, "hole_mass_mₑ": 4.7, "hole_masses_by_direction_mₑ": {"at 3° from c": 3.2, "at 17° from [110]": 4.6, "at 14° from [1−10]": 9.5}, "hole_density_of_states_mass_mₑ": 6.3, "effective_density_of_valence_states_at_300_K_per_cm3": 4e+20, "valence_top_at": "near k = (0.01, −0.31, 0.16)", "distance_to_the_next_valence_band_eV": 0.05}, "ground_state": {"method": "r²SCAN+rVV10", "program": "dft", "energy_above_hull_meV_per_atom": 235, "magnetic_order": "none"}, "notes_on_the_results": {"on_the_method": {"known_error": "We have no test on bands as narrow as its electrons' and holes', whose masses depend strongly on the functional, and whose real carriers often hop as small polarons."}}, "run_times": {"this_property": ["r²SCAN+rVV10 single point with band energies, 6 runs (40 atoms, 36 k-points): from 9 s (bands at 1 k-point) to 35 s (bands at 320 k-points) on 16 vCPUs (AMD EPYC), summing to 2.1 min.", "BoltzTraP2, band interpolation and Boltzmann transport (40 atoms, 6 bands, 362 irreducible k-points): 5 s on 4 vCPUs (AMD EPYC).", "Together these used 34 vCPU-minutes."]}}